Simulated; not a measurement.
{"formula": "Mn2CoB2", "space_group": "Cmmm", "property": "orbital make-up of the electronic states", "method": {"name": "r²SCAN, with Löwdin's projections of the states", "program": "our DFT code", "known_error": "In our tests on 61 crystals, our DFT code and VASP agreed within 0.05 eV on a centre and 1 point on a share nine times in ten, but another choice of orbitals often changes a share by 10 to 60% of itself, and typically moves a centre by 0.1 eV, or by 0.3 for an early metal's d and 0.7 for a metal's p."}, "notes": ["Our DFT code projects the states on free atoms' orbitals, made orthogonal by Löwdin's method, and our own script averages over energy, so counts and shares are approximate.", "A shell's centre is the mean energy of the middle 80% of its filled states, over all its element's atoms, and its marks are the means around their 10% and 90% points. Its count includes its share of the bonds, so a formally empty shell has one too.", "Energies are from the Fermi level, and states are counted down to −12 eV, or −17 for B 2p. A shell may have gaps between its marks, so its centre is a mean and needn't be a level. Weight in a distant band can pull a mark far out, and the centre too.", "Densities of states are of both spins, and are converged to about 5%, except beside narrow peaks and in dips. Those at the Fermi level are averaged over about 0.1 eV, so beside a steep edge they take in its tail.", "The rest of the states lies in shells that aren't named, such as most elements' outer s, or in no orbital, as between the atoms. Most metals' empty p shells aren't projected on, so their neighbours' counts and shares take in part of that weight.", "The remaining notes are on the crystal's structure and ground state.", "r²SCAN puts the magnetic metals Cr, Fe and Co too low in energy beside many of their compounds, so one that has been made can seem unstable, most of all where that element is among its competing phases.", "r²SCAN can give a metal moments that are too large, or that the real one lacks, and can choose the wrong order."], "values": {"filled_shells": {"Mn 3d": {"electrons_per_atom": 5.7, "centre_eV": -2.79, "lower_mark_eV": -5.5, "upper_mark_eV": -1.0}, "Co 3d": {"electrons_per_atom": 7.7, "centre_eV": -2.66, "lower_mark_eV": -4.6, "upper_mark_eV": -1.2}, "B 2p": {"electrons_per_atom": 2.8, "centre_eV": -5.32, "lower_mark_eV": -9.7, "upper_mark_eV": -1.9}}, "states_at_the_fermi_level_per_eV_per_atom": 0.34, "mean_states_per_eV_per_atom_in_ranges_from_the_fermi_level": {"−1.5 to 0 eV": 0.55, "−0.3 to 0 eV": 0.32, "0 to 0.3 eV": 0.37, "0 to 1.5 eV": 0.48}, "shares_at_the_fermi_level_percent": {"Mn 3d": 54, "B 2p": 19, "Co 3d": 16, "the rest": 11}, "states_at_the_fermi_level_per_eV_per_atom_of_its_element": {"Mn 3d": 0.46, "Co 3d": 0.27, "B 2p": 0.17}}, "structure": {"cell": {"a": 2.936, "b": 10.556, "c": 2.962}, "sites": [["Mn", "4i", 0, 0.1372, 0], ["Co", "2c", 0.5, 0, 0.5], ["B", "4j", 0, 0.2957, 0.5]], "relaxed_in": "r²SCAN", "starting_structure": "a calculated one from the Open Quantum Materials Database"}, "ground_state": {"method": "r²SCAN", "program": "our DFT code", "energy_above_hull_meV_per_atom": 39, "magnetic_order": "ferromagnetic"}, "notes_on_the_results": {"notes": ["Within 1.5 eV of the Fermi level the density of states, per eV and atom and averaged over about 0.1 eV, is highest (1.41) at the lower end of that range. Within 1.5 eV of the Fermi level it is lowest (0.32) at −0.65 eV."]}, "run_times": {"this_property": ["Our DFT code, r²SCAN single point with density of states (5 atoms, 2,028 k-points, 11,638-point k-mesh for the density of states, spin-polarised): 38 s on 16 vCPUs (AMD EPYC)."]}}